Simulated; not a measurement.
{"title": "Cl₂ breaking the last Si–N back bond of (*N)SiCl₃, on β-Si₃N₄(0001) with 6.0 Cl and 6.0 NH per nm² (after 2 HCl)", "sort": "cleavage of the last back bond", "process": "chemical etching, by neutral molecules or atoms in a vacuum, with no ions, light or solvent", "equation": "(*N)SiCl₃ + Cl₂(g) → *NCl + SiCl₄(g)", "notation": "A star marks an atom that is bound to the rest of the solid, a dot a dangling bond, and (g) one molecule or atom in the gas.", "surface": "β-Si₃N₄(0001) with 6.0 Cl and 6.0 NH per nm². The surface had already been through (*N)₂(*NH)SiCl + HCl(g) → (*N)₂SiCl₂···*NH₂. Then came (*N)₂SiCl₂ + HCl(g) → (*N)SiCl₃ + *NH. Each earlier step gave the lowest such product that a search found, whatever its barrier.", "molecules": ["Cl₂, chlorine"], "series": [{"series": "A molecule breaks one of a surface atom's bonds (the proton's relay: none; the surface: β-Si₃N₄(0001) with 6.0 Cl and 6.0 NH per nm²; the site: 1; the bond: to *N (a back bond); the atom's end groups: Cl₃; the atom's bonds to the solid: 1; the earlier steps: 2 × HCl)", "what_changes": "the etchant", "here": "Cl₂"}, {"series": "A molecule breaks one of a surface atom's bonds (the etchant: Cl₂; the proton's relay: none; the atom's end groups: Cl₃; the atom's bonds to the solid: 1; the earlier steps: 2 × HCl; the kind of bond: one to the solid)", "what_changes": "the surface and its site", "here": "β-Si₃N₄(0001) with 6.0 Cl and 6.0 NH per nm²; site 1; (*N)SiCl₃; bond to *N (a back bond)"}, {"series": "A molecule breaks one of a surface atom's bonds (the etchant: Cl₂; the proton's relay: none; the surface: β-Si₃N₄(0001) with 6.0 Cl and 6.0 NH per nm²; the site: 1; the atom's end groups at first: Cl; the kind of bond: one to the solid; the earlier steps' gas: HCl)", "what_changes": "the number of earlier steps on that atom, and where an atom has unlike bonds the one that breaks", "here": "2, (*N)SiCl₃, bond to *N (a back bond)"}, {"series": "A molecule breaks one of a surface atom's bonds (the etchant: X₂; the proton's relay: none; the surface: β-Si₃N₄(0001) with 6.0 X and 6.0 NH per nm²; the site: 1; the bond: to *N (a back bond); the atom's end groups: X₃; the atom's bonds to the solid: 1; the earlier steps: 2 × HX)", "what_changes": "the halogen X", "here": "Cl"}], "method": {"slab": "The slab was cut from the bulk crystal, with five atomic planes. Its lowest layers are held at the bulk's places, and their cut bonds are capped with H. Its top was annealed with the learned potential PET-MAD-S 1.6, and r²SCAN+rVV10 then chose among several forms. For this record DFT relaxed all but the 60 held atoms of the slab's 145 (Si₄₅N₆₀H₂₉Cl₁₁), in a periodic cell of 13.16 by 13.16 Å at 120° (1.50 nm²) that is 27.5 Å high. The cell's sides and the held atoms' places were set beforehand, with our DFT code, another plane-wave PAW code.", "dft": "Plane-wave PAW DFT in VASP 6.6.1, with a cutoff of 500 eV, the Γ point alone, Gaussian smearing of 0.01 eV and a dipole correction. Each gas is one molecule in a box, at the same cutoff. The PAW datasets are VASP's Cl_h, H_GW, N_GW_new and Si, whose projectors are applied in real space on slabs. Structures were converged on r²SCAN+rVV10's own forces, to 0.03 eV/Å unless a doubt says otherwise, by our optimiser, in which a learned potential only chooses the next point. Each energy is then a single point from a fresh start, with its total moment held at a whole number. Where a closed shell on a slab had orbitals that polarise easily, or a narrow gap, a start with opposed moments was tried too, and a triplet if that won, if the gap was narrow or, in r²SCAN+rVV10, if one atom had filled and empty levels close together. A molecule with a small gap was tried at other total moments. Other methods began from r²SCAN+rVV10's moments, and on a slab kept an open shell's total. The lowest state is given, and that search can miss a lower one. The values in HSE06-D3(BJ), rev-vdW-DF2 and RPBE are such single points on r²SCAN+rVV10's structures, and not those methods' own minima or saddles. RPBE has no dispersion term, so can put a state that dispersion binds, as it does a large adsorbed molecule, far too high. Short launches in RPBE start each run, seed its spins, and print the charges of r²SCAN+rVV10's orbitals, which they then hold still. Their energies and forces, of which VASP can warn, aren't used. HSE06's exact exchange is on VASP's coarser grid (PRECFOCK = Fast), which by an estimate puts about 1% of such cases off by 0.02 to 0.05 eV, or over 10% of a small value.", "search": "Paths were searched with the potential PET-MAD (PET-MAD-S 1.6, learned from r²SCAN without spin), with D3(BJ) added. From 1 choice of reacting atoms it relaxed 99 poses with the bonds half made, tried to climb from 5 of them to saddles, and drove the bonds from 10 other starts, and found 12 paths, repeats included. 4 of the lowest paths were then tried in DFT. The record gives one that runs downhill from the gas if there is one, and otherwise the lowest, preferring those without side reactions. Each saddle has a negative curvature in DFT, and was followed down on both sides. A lower path, or another reaction altogether, may exist. Any barrier between the gas and the path's start wasn't searched for in DFT. Beside those counts, a second search from 24 new starts, with another learned potential, offered DFT two further paths. Paths that begin after some other reaction were refused. The lowest product was also sought by a second search, from new starts.", "clusters": "A value “on a cluster” is the slab's in HSE06-D3(BJ), plus the named method's less HSE06-D3(BJ)'s on H6Cl5NSi3, which is cut from each structure around the reacting atoms, with H on its 6 cut bonds. A gas is its own cluster. Those runs are PySCF's, all-electron and scalar-relativistic (X2C), with density fitting and no counterpoise correction. The functionals are in x2c-TZVPPall with added diffuse functions, and the VV10 and rVV10 terms are evaluated on densities that were converged without them. CCSD(T) is on restricted Hartree–Fock orbitals in x2c-TZVPPall, with a frozen core, and without the empty natural orbitals that MP2 and HSE06 hardly fill. MP2 adds those orbitals and the step to x2c-QZVPPall with diffuse functions, without extrapolating. Whatever the cluster leaves out, such as most of a molecule's binding by dispersion, stays the hybrid's. As a test of the cut, the change from r²SCAN+rVV10 to HSE06-D3(BJ) in the barrier differs by 0.04 eV between cluster and slab, or 2% of that value. In six steps of deposition, ωB97M-V's values on a cluster lay a mean 0.07 eV (6%) from its values on the whole slab in our DFT code, mostly binding more, and 0.19 eV (25%) for one adsorption.", "zero_point_terms": "They are harmonic, from the vibrations of 9 atoms at and around the reacting bonds, with all the others held. DFT's are from central differences of 0.03 Å, which soften the turning of an X–H, so that a free H₂'s or HF's reads up to about 200i cm⁻¹. "}, "known_errors": ["Where 17 saddles from the same search were set against experiments, mostly for small molecules on silicon and metals, r²SCAN+rVV10's energy from the gas was off by 0.38 eV on average (70% of their mean size), and too low in 16. Against seven measured activation energies of eliminations from silanes, halodisilanes and germanes in the gas, r²SCAN+rVV10 with zero-point terms was off by 0.18 eV on average (8%), and missed our mark on the changes between like reactions (0.28 eV off, or about 100% of their mean size). On those molecules ωB97M-V (7%) and CCSD(T) (5%) met our marks. The highest step of one atom's removal didn't predict the measured activation energies of eight whole etches of Si and SiO₂, and missed our mark. Three of those, all by halogens or their atoms, had a stage for which no path to a stable product was found, and the other five were off by 0.8 eV on average (about 80%). These checks, and any counts of repeated searches, are from calculations in our DFT code, another code. The quickest 26 of 28 steps that were searched afresh in both codes had the same sort of outcome, though in one a search found only a part of the path. Their r²SCAN+rVV10 barriers and other energies differed by a mean 0.018 eV (under 2%), and by at most 0.05 eV but for two reaction energies (0.13 and 0.28 eV), whose searches probably found different products. The other 2 weren't compared.", "In a random 44 steps with a whole barrier, a harder search from another seed moved that by a mean 0.04 eV (3%), and lowered no highest saddle by over 0.05 eV, but in two it found only a barrier 0.3 or 0.5 eV (5 or 48%) higher. Of eight with a partial or stray path, it lowered one by 1.05 eV (75% of those barriers' mean). Of 11 with no barrier, it gave a saddle in one. ", "Energies are electronic ones, extrapolated to no smearing, with no zero-point, thermal or entropy terms and no spin–orbit coupling. They hold for this slab and coverage, and the slab's size wasn't varied for this case.", "A surface that earlier steps prepared may not be in its lowest form. "], "doubts": ["In this step both of the molecule's halves form new bonds. A step in which one atom is taken and the rest escapes as a radical wasn't searched, and may be easier.", "Some of these results are doubtful; see the notes after them."], "reacting_bonds": {"mechanism_searched": "The reacting Si atom gains Cl, and the N atom from which it parts gains Cl.", "site_and_mechanism": "directly", "bonds_to_form": ["Si85–Cl146", "N94–Cl147"], "bonds_to_break": ["Cl146–Cl147", "Si85–N94"]}, "outcome": "One saddle was found on the path.", "values": [{"quantity": "barrier", "definition": "The energy of the saddle less that of the path's start.", "eV": {"r²SCAN+rVV10": 2.02, "CCSD(T) on a cluster": 2.63, "HSE06-D3(BJ)": 2.38, "rev-vdW-DF2": 1.78, "RPBE": 2.21, "ωB97M-V on a cluster": 2.81}, "agreement": "The slab's 3 methods with dispersion span 0.60 eV, or 30% of r²SCAN+rVV10's value.", "zero_point_term_to_add_eV": {"r²SCAN+rVV10": -0.02}}, {"quantity": "saddle's energy from the gas", "definition": "The energy of the saddle less that of the reactants apart. It's negative where the saddle lies below the gas's level.", "eV": {"r²SCAN+rVV10": 1.8, "CCSD(T) on a cluster": 2.41, "HSE06-D3(BJ)": 2.14, "rev-vdW-DF2": 1.55, "RPBE": 2.32, "ωB97M-V on a cluster": 2.58}, "agreement": "The slab's 3 methods with dispersion agree on the sign, and span 0.59 eV, or 33% of r²SCAN+rVV10's value. RPBE, without dispersion, has the same sign as r²SCAN+rVV10.", "zero_point_term_to_add_eV": {"r²SCAN+rVV10": -0.01}}, {"quantity": "reverse barrier", "definition": "The energy of the saddle less that of the path's end.", "eV": {"r²SCAN+rVV10": 2.99, "CCSD(T) on a cluster": 3.46, "HSE06-D3(BJ)": 3.22, "rev-vdW-DF2": 2.64, "RPBE": 3.48, "ωB97M-V on a cluster": 3.64}, "agreement": "The slab's 3 methods with dispersion span 0.58 eV, or 19% of r²SCAN+rVV10's value.", "zero_point_term_to_add_eV": {"r²SCAN+rVV10": -0.03}}, {"quantity": "largest rise", "definition": "Each method's own largest rise from one state to a later one, between the reactants and the products, among the states that it calculated. In r²SCAN+rVV10 it's from the path's start to the saddle.", "eV": {"r²SCAN+rVV10": 2.02, "CCSD(T) on a cluster": 2.63, "HSE06-D3(BJ)": 2.38, "rev-vdW-DF2": 1.78, "RPBE": 2.32, "ωB97M-V on a cluster": 2.81}, "agreement": "The slab's 3 methods with dispersion span 0.60 eV, or 30% of r²SCAN+rVV10's value.", "zero_point_term_to_add_eV": {"r²SCAN+rVV10": -0.02}}, {"quantity": "adsorption energy", "definition": "The energy of the path's start less that of the reactants apart. It's negative where the gas binds, before it reacts. Only places near the reacting sites were searched.", "eV": {"r²SCAN+rVV10": -0.23, "CCSD(T) on a cluster": -0.23, "HSE06-D3(BJ)": -0.24, "rev-vdW-DF2": -0.22, "RPBE": 0.11, "ωB97M-V on a cluster": -0.23}, "agreement": "The slab's 3 methods with dispersion agree on the sign, and span 0.02 eV, or 9% of r²SCAN+rVV10's value. RPBE, without dispersion, has the opposite sign to r²SCAN+rVV10.", "zero_point_term_to_add_eV": {"r²SCAN+rVV10": 0.01}}, {"quantity": "reaction energy", "definition": "The energy of the products apart less that of the reactants apart. It's negative where the step releases energy. The surface after was relaxed from this path's end, and may not be in its lowest form.", "eV": {"r²SCAN+rVV10": -0.83, "CCSD(T) on a cluster": -0.63, "HSE06-D3(BJ)": -0.64, "rev-vdW-DF2": -0.74, "RPBE": -1.35, "ωB97M-V on a cluster": -0.64}, "agreement": "The slab's 3 methods with dispersion agree on the sign, and span 0.19 eV, or 23% of r²SCAN+rVV10's value. RPBE, without dispersion, has the same sign as r²SCAN+rVV10.", "zero_point_term_to_add_eV": {"r²SCAN+rVV10": 0.01}}, {"quantity": "reaction energy before anything leaves", "definition": "The energy of the path's end less that of the reactants apart.", "eV": {"r²SCAN+rVV10": -1.19, "CCSD(T) on a cluster": -1.05, "HSE06-D3(BJ)": -1.07, "rev-vdW-DF2": -1.08, "RPBE": -1.16, "ωB97M-V on a cluster": -1.06}, "agreement": "The slab's 3 methods with dispersion agree on the sign, and span 0.12 eV, or 10% of r²SCAN+rVV10's value. RPBE, without dispersion, has the same sign as r²SCAN+rVV10.", "zero_point_term_to_add_eV": {"r²SCAN+rVV10": 0.02}}, {"quantity": "desorption energy of what leaves", "definition": "The energy of the products apart less that of the path's end. It includes the surface's relaxation afterwards, and no barrier to it was searched for.", "eV": {"r²SCAN+rVV10": 0.36, "CCSD(T) on a cluster": 0.42, "HSE06-D3(BJ)": 0.44, "rev-vdW-DF2": 0.34, "RPBE": -0.19, "ωB97M-V on a cluster": 0.42}, "agreement": "The slab's 3 methods with dispersion agree on the sign, and span 0.10 eV, or 28% of r²SCAN+rVV10's value. RPBE, without dispersion, has the opposite sign to r²SCAN+rVV10.", "zero_point_term_to_add_eV": {"r²SCAN+rVV10": -0.01}}], "rate_constants": {"about": "log₁₀ of rates in s⁻¹ over one saddle at one site, by harmonic transition-state theory. Each takes its method's energies, and r²SCAN+rVV10's quantum vibrations of the atoms that the zero-point terms cover, with those under 50 cm⁻¹ raised to that. The spread is that of the methods with dispersion. It isn't the whole error, since tunnelling, other paths, anharmonic motion and the other atoms' entropy are left out. None is given where a barrier is too low for the theory, or from a molecule that the method binds by under 3kT. They haven't been checked against measurements, and aren't rates of growth or etching.", "tables": [{"of": "From the gas over the saddle. It's for a free site and an ideal gas at 1 Torr, and holds while adsorbed molecules mostly desorb again. None is given where they would mostly fill the site.", "rates": [{"celsius": 25, "log10_per_second": {"r²SCAN+rVV10": -28.7, "CCSD(T) on a cluster": -39.0, "HSE06-D3(BJ)": -34.6, "rev-vdW-DF2": -24.6, "RPBE": -37.5, "ωB97M-V on a cluster": -42.0}, "spread_in_decades": 17.4}, {"celsius": 250, "log10_per_second": {"r²SCAN+rVV10": -15.4, "CCSD(T) on a cluster": -21.3, "HSE06-D3(BJ)": -18.7, "rev-vdW-DF2": -13.1, "RPBE": -20.4, "ωB97M-V on a cluster": -23.0}, "spread_in_decades": 9.9}, {"celsius": 600, "log10_per_second": {"r²SCAN+rVV10": -8.2, "CCSD(T) on a cluster": -11.7, "HSE06-D3(BJ)": -10.2, "rev-vdW-DF2": -6.8, "RPBE": -11.2, "ωB97M-V on a cluster": -12.7}, "spread_in_decades": 5.9}]}, {"of": "From the path's start over the saddle. The molecule can desorb instead, so this doesn't rank gases by how readily they react.", "rates": [{"celsius": 25, "log10_per_second": {"r²SCAN+rVV10": -22.5, "CCSD(T) on a cluster": -32.8, "HSE06-D3(BJ)": -28.5, "rev-vdW-DF2": -18.3, "RPBE": null, "ωB97M-V on a cluster": -35.8}, "spread_in_decades": 17.5}, {"celsius": 250, "log10_per_second": {"r²SCAN+rVV10": -7.9, "CCSD(T) on a cluster": -13.8, "HSE06-D3(BJ)": -11.4, "rev-vdW-DF2": -5.5, "RPBE": null, "ωB97M-V on a cluster": -15.5}, "spread_in_decades": 10.0}, {"celsius": 600, "log10_per_second": {"r²SCAN+rVV10": null, "CCSD(T) on a cluster": null, "HSE06-D3(BJ)": -2.2, "rev-vdW-DF2": null, "RPBE": null, "ωB97M-V on a cluster": null}}]}, {"of": "Backwards from the path's end over the saddle. The molecule can desorb instead, so this doesn't rank gases by how readily they react.", "rates": [{"celsius": 25, "log10_per_second": {"r²SCAN+rVV10": -38.3, "CCSD(T) on a cluster": -46.2, "HSE06-D3(BJ)": -42.1, "rev-vdW-DF2": -32.3, "RPBE": null, "ωB97M-V on a cluster": -49.3}, "spread_in_decades": 17.0}, {"celsius": 250, "log10_per_second": {"r²SCAN+rVV10": -16.8, "CCSD(T) on a cluster": -21.3, "HSE06-D3(BJ)": -18.9, "rev-vdW-DF2": -13.4, "RPBE": null, "ωB97M-V on a cluster": -23.0}, "spread_in_decades": 9.6}, {"celsius": 600, "log10_per_second": {"r²SCAN+rVV10": -5.3, "CCSD(T) on a cluster": -8.0, "HSE06-D3(BJ)": -6.6, "rev-vdW-DF2": -3.2, "RPBE": null, "ωB97M-V on a cluster": -9.1}, "spread_in_decades": 5.9}]}]}, "notes": ["A separate search over sites and conformers found no product of this equation alone that lies more than 0.05 eV below this path's."], "states": {"about": "All of these are r²SCAN+rVV10's, unless a key names another method. An atom's number is its place in the cell, and a bonded neighbour is any atom within about 1.3 times the sum of the covalent radii, which at a saddle can be a mere contact. Energies count from the surface before the step, with any arriving gas far away. An imaginary wavenumber is from DFT's curvature along a direction that the optimiser's model gave, so its size is roughly a lower limit. A slab's gap and edges are those of the whole thin slab at its k-points, surface states and underside included, so they aren't the material's own. Where a molecule has no bound empty level, its LUMO is a state of its box. The dipole is the whole cell's, and is positive where its positive end is on top. Bader's charges are from VASP's smooth valence density, in basins that critic2 found, and in tests lay up to 0.23 e from those of our DFT code (about 6% of Si's, and 10% of H's). ", "in_order": [{"state": "the surface before the step", "is": "a minimum", "lengths_Å": {"Si85–N94": 1.75}, "bonded_neighbours_Å": {"Si85": "N94 1.75, Cl133 2.04, Cl142 2.04, Cl144 2.07", "N94": "Si85 1.75, Si91 1.77, Si88 1.79"}, "bader_charges_e": {"Si85": 2.92, "N94": -2.26}, "gap_eV": {"r²SCAN+rVV10": 4.61, "HSE06-D3(BJ)": 5.01}, "band_edges_from_the_vacuum_eV": {"r²SCAN+rVV10": {"highest_filled": -6.51, "lowest_empty": -1.9}, "HSE06-D3(BJ)": {"highest_filled": -7.13, "lowest_empty": -2.12}}, "dipole_e_Å": -1.13}, {"state": "the arriving gas", "is": "a molecule of Cl₂", "lengths_Å": {"Cl146–Cl147": 1.99}, "bonded_neighbours_Å": {"Cl146": "Cl147 1.99", "Cl147": "Cl146 1.99"}, "bader_charges_e": {"Cl146": 0.0, "Cl147": 0.0}, "homo_lumo_gap_eV": {"r²SCAN+rVV10": 3.5, "HSE06-D3(BJ)": 4.8}}, {"state": "the path's start", "is": "a minimum", "energy_eV": -0.23, "lengths_Å": {"Si85–Cl146": 5.12, "N94–Cl147": 6.18, "Cl146–Cl147": 2.0, "Si85–N94": 1.75}, "bonded_neighbours_Å": {"Si85": "N94 1.75, Cl142 2.04, Cl133 2.04, Cl144 2.06", "N94": "Si85 1.75, Si91 1.77, Si88 1.78", "Cl146": "Cl147 2.00", "Cl147": "Cl146 2.00"}, "bader_charges_e": {"Si85": 2.93, "N94": -2.26, "Cl146": -0.02, "Cl147": -0.01, "sum over the atoms from the gas": -0.03}, "gap_eV": {"r²SCAN+rVV10": 2.54, "HSE06-D3(BJ)": 3.74}, "dipole_e_Å": -1.17}, {"state": "the saddle", "is": "a saddle", "energy_eV": 1.8, "lengths_Å": {"Si85–Cl146": 3.61, "N94–Cl147": 2.12, "Cl146–Cl147": 2.25, "Si85–N94": 2.39}, "angles_deg": {"Cl147–Cl146–Si85": 36, "N94–Si85–Cl146": 91, "Cl146–Cl147–N94": 173, "Si85–N94–Cl147": 59}, "bonded_neighbours_Å": {"Si85": "Cl144 2.04, Cl142 2.04, Cl133 2.04, Cl147 2.24", "N94": "Si88 1.77, Si91 1.78, Cl147 2.12", "Cl146": "Cl147 2.25", "Cl147": "N94 2.12, Si85 2.24, Cl146 2.25"}, "bader_charges_e": {"Si85": 2.79, "N94": -1.79, "Cl146": -0.29, "Cl147": -0.17}, "gap_eV": {"r²SCAN+rVV10": 2.19, "HSE06-D3(BJ)": 3.13}, "dipole_e_Å": -1.23}, {"state": "the path's end", "is": "a minimum", "energy_eV": -1.19, "lengths_Å": {"Si85–Cl146": 2.03, "N94–Cl147": 1.74, "Cl146–Cl147": 3.34, "Si85–N94": 5.91}, "bonded_neighbours_Å": {"Si85": "Cl142 2.02, Cl144 2.02, Cl133 2.02, Cl146 2.03", "N94": "Cl147 1.74, Si88 1.74, Si91 1.74", "Cl146": "Si85 2.03", "Cl147": "N94 1.74"}, "bader_charges_e": {"Si85": 2.9, "N94": -1.59, "Cl146": -0.72, "Cl147": 0.01}, "gap_eV": {"r²SCAN+rVV10": 3.79, "HSE06-D3(BJ)": 4.99}, "dipole_e_Å": -0.92}, {"state": "the surface after the step", "is": "a minimum", "lengths_Å": {"N94–Cl147": 1.74}, "bonded_neighbours_Å": {"N94": "Cl147 1.74, Si88 1.74, Si91 1.75", "Cl147": "N94 1.74"}, "bader_charges_e": {"N94": -1.58, "Cl147": 0.01}, "gap_eV": {"r²SCAN+rVV10": 3.69, "HSE06-D3(BJ)": 4.86}, "band_edges_from_the_vacuum_eV": {"r²SCAN+rVV10": {"highest_filled": -6.34, "lowest_empty": -2.65}, "HSE06-D3(BJ)": {"highest_filled": -6.96, "lowest_empty": -2.1}}, "dipole_e_Å": -1.0}, {"state": "the leaving gas", "is": "a molecule of SiCl₄", "lengths_Å": {"Si85–Cl146": 2.02}, "bonded_neighbours_Å": {"Si85": "Cl133 2.02, Cl146 2.02, Cl142 2.02, Cl144 2.02", "Cl146": "Si85 2.02"}, "bader_charges_e": {"Si85": 2.9, "Cl146": -0.73}, "homo_lumo_gap_eV": {"r²SCAN+rVV10": 7.12, "HSE06-D3(BJ)": 7.91}}]}, "structures": {"about": "Positions in Å of the reacting groups and the atoms that hold them, with the vacuum along +z. The minima and saddles are r²SCAN+rVV10's. The slab is periodic in its plane, so two bonded atoms may be printed a cell apart.", "the path's start": "Si85 2.16 3.41 15.39; Si88 3.97 4.01 13.10; Si91 1.18 5.18 13.10; N94 2.31 3.97 13.74; Cl133 2.49 4.82 16.82; Cl142 0.43 2.50 15.96; Cl144 3.48 1.88 15.78; Cl146 3.08 -0.57 18.46; Cl147 1.88 -1.25 17.02", "the saddle": "Si85 2.39 3.96 16.19; Si88 4.04 4.02 13.11; Si91 1.16 5.13 13.09; N94 2.41 4.09 13.80; Cl133 2.66 5.98 16.37; Cl142 0.73 3.55 17.30; Cl144 3.92 3.12 17.24; Cl146 1.97 0.37 16.04; Cl147 2.12 2.24 14.78", "the path's end": "Si85 0.67 0.62 18.01; Si88 4.01 4.02 13.05; Si91 1.14 5.12 13.04; N94 2.30 3.86 13.34; Cl133 -0.03 2.46 17.53; Cl142 -0.82 -0.73 17.89; Cl144 1.41 0.65 19.89; Cl146 2.16 0.11 16.73; Cl147 2.11 2.74 14.66"}, "notes_on_the_results": {"doubts": ["The layer is crowded, with a Cl of the reacting atom 3.24 Å from another atom's, and the energies include that strain or its relief.", "The crystal's own narrow channels run straight through the slab, to its held back. Its lowest empty level lies at its back."]}, "run_times": ["search for the lowest product with the learned potential PET-MAD and D3(BJ), 4 runs (143 to 147 atoms): 441 to 847 s each on 16 vCPUs (AMD EPYC).", "relaxations with the learned potential PET-MAD and D3(BJ) (145 atoms): 517 s on 8 vCPUs (AMD EPYC).", "search for the step's paths with the learned potential PET-MAD and D3(BJ) (147 atoms): 3,651 s on 16 vCPUs (AMD EPYC).", "starts for a second search with the learned potential PET-MAD and D3(BJ) (147 atoms): 582 s on 8 vCPUs (AMD EPYC).", "searches for saddles and their ends with a learned potential, and not DFT (147 atoms): 48 s on one shared H100.", "single points on a second search's paths with the learned potential PET-MAD and D3(BJ) (147 atoms): 112 s on 4 vCPUs (AMD EPYC).", "first guesses at the step's saddles with the learned potential PET-MAD and D3(BJ) (147 atoms): 823 s on 16 vCPUs (AMD EPYC).", "relaxations with a learned potential, and not DFT (142 atoms): 23 s on one shared H100.", "checks of the proposed structures with the learned potential PET-MAD and D3(BJ) (147 atoms): 64 s on 8 vCPUs (AMD EPYC).", "single points of a molecule or a capped cluster in HSE06-D3(BJ), ωB97M-V, r²SCAN+rVV10, in a triple-zeta basis, in PySCF, 7 runs (2 to 15 atoms): 11 to 162 s each on 8 vCPUs (AMD EPYC, Intel Xeon).", "CCSD(T) of a molecule or a capped cluster in a triple-zeta basis, with MP2 in a quadruple-zeta one, in PySCF, 4 runs (13 to 15 atoms): 399 to 937 s each on 16 vCPUs (AMD EPYC, Intel Xeon).", "CCSD(T) of a molecule or a capped cluster in a triple-zeta basis, with MP2 in a quadruple-zeta one, in PySCF, 3 runs (2 to 10 atoms): 8 to 44 s each on 8 vCPUs (AMD EPYC, Intel Xeon)."]}